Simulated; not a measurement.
{"formula": "ScPSe4", "space_group": "C2/m", "property": "spin–orbit splittings at the band edges", "method": {"name": "r²SCAN with spin–orbit coupling", "program": "dft", "known_error": "In our tests on 11 semiconductors with no atom heavier than tellurium, r²SCAN's split-off energies were typically 5% under the measured ones (in Carrier and Wei, arXiv:cond-mat/0403409), while its gaps are usually too narrow, and its spin splittings have had only one test against measurement (Sakano et al., arXiv:1205.3005)."}, "notes": ["The bands, and so the gap, were made self-consistent with spin–orbit coupling, with no atom moved.", "The crystal has an inversion, which with time reversal keeps every level twofold, so no band's spins are split.", "Coordinates of k are in the reciprocal axes of the conventional cell."], "caution": "The crystal's structure or ground state is in some doubt; see the notes after the results.", "values": {"r²SCAN_gap_without_the_coupling_eV": 1.0, "r²SCAN_gap_with_the_coupling_eV": 0.99, "valence_top_at": "near k = (0, 0.13, 0)", "conduction_bottom_at": "zone-boundary point k = (0, 0, 0.5)", "valence_spin_splitting_meV": 0, "valence_spin_splitting_coefficient_α_eV_Å": 0, "conduction_spin_splitting_meV": 0, "conduction_spin_splitting_coefficient_α_eV_Å": 0}, "structure": {"cell": {"a": 11.754, "b": 7.956, "c": 6.62, "beta": 91.26}, "sites": [["Sc", "4g", 0, 0.2467, 0], ["P", "4i", 0.1996, 0, 0.8262], ["Se", "4i", 0.1424, 0, 0.1448], ["Se", "4i", 0.3922, 0, 0.785], ["Se", "8j", 0.1308, 0.2254, 0.6799]], "relaxed_in": "r²SCAN+rVV10", "starting_structure": "a calculated one from the Open Quantum Materials Database"}, "ground_state": {"method": "r²SCAN+rVV10", "program": "dft", "energy_above_hull_meV_per_atom": 0, "magnetic_order": "none"}, "notes_on_the_results": {"notes": ["Without the coupling, neither edge is a threefold level that lies clear of the other bands, so no split-off energy is given.", "The remaining notes are on the crystal's structure and ground state.", "At its size, the gap in r²SCAN+rVV10 is typically 20 to 40% too narrow, by our tests, and can be under half the real one."]}, "run_times": {"this_property": ["r²SCAN single point, 2 runs (12 atoms): 12 s (30 k-points) and 20 s (144 k-points) on 4 vCPUs (AMD EPYC).", "r²SCAN single point with band energies (12 atoms, 30 k-points, bands at 76 k-points): 10 s on 16 vCPUs (AMD EPYC).", "r²SCAN single point with band energies (12 atoms, 30 k-points, bands at 32 k-points): 17 s on 4 vCPUs (AMD EPYC).", "r²SCAN+SOC single point with band energies (12 atoms, 30 k-points, with a search for the band edges over many further k-points): 19 s on 16 vCPUs (AMD EPYC).", "Together these used 11 vCPU-minutes."]}}